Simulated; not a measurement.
{"formula": "Ca3Ga4", "space_group": "Immm", "property": "surface energy and work function", "of": {"face": "(1 0 3)", "termination": "Ca, with Ga at 0.51 Å beneath it as cut"}, "method": {"name": "r²SCAN on a slab", "program": "dft", "known_error": "In our r²SCAN tests, work functions were 0.2 eV too low on average and up to 0.7 (37 faces of 16 crystals), and five elements' mean surface energies within 21% of measurement; compounds' are untested."}, "notes": ["The surface stress is rough: in our test on one face of a metal, it went from 0.8 to 1.9 N/m with the mesh and the thickness.", "The cut breaks 24.7 Ca–Ga (3.11 to 3.37 Å), 4.1 Ca–Ca (3.89 Å) and 2.1 Ga–Ga (2.46 Å) bonds per nm², for the two new faces together.", "The slab is bare and stoichiometric. A learned potential (PET-OMat) chose its cut and starting positions, from which r²SCAN relaxed it. A reconstruction may have been missed, and no other thickness was tried."], "values": {"surface_energy_J_per_m2": 0.84, "work_function_eV": 2.9, "tensile_surface_stress_averaged_over_directions_N_per_m": 0.5, "outer_atoms_move_out_from_slab_middle_A": {"Ca": -0.2}}, "structure": {"cell": {"a": 4.362, "b": 4.267, "c": 18.609}, "sites": [["Ca", "2a", 0, 0, 0], ["Ca", "4j", 0.5, 0, 0.3147], ["Ga", "4i", 0, 0, 0.434], ["Ga", "4j", 0.5, 0, 0.1378]], "relaxed_in": "r²SCAN", "starting_structure": "a calculated one from the Alexandria database", "slab": {"atoms": 28, "thickness_A": 14.3, "surface_cell": {"a": 4.27, "b": 11.57, "gamma": 100.6}}}, "ground_state": {"method": "r²SCAN", "program": "dft", "energy_above_hull_meV_per_atom": 12, "magnetic_order": "none"}, "run_times": {"this_property": ["The learned potential PET-OMat, first guess at the structure, which DFT may not use (7 atoms): 9 s on 4 vCPUs (AMD EPYC).", "The learned potential PET-OMat, screening and relaxations of candidate slabs, 3 runs (at most 112 atoms): from 47 s (1 face) to 3.1 min (14 faces) on 16 vCPUs, summing to 4.7 min.", "r²SCAN relaxation in a fixed cell, 4 runs (cell with vacuum): from 15 s (14 atoms, 81 k-points, 4 steps) to 2.0 min (56 atoms, 18 k-points, 4 steps) on 16 vCPUs (AMD EPYC), summing to 5.5 min.", "r²SCAN single point, 8 runs: from 18 s (14 atoms, 169 k-points, cell with vacuum) to 1.7 min (28 atoms, 78 k-points, cell with vacuum) on 16 vCPUs (AMD EPYC), summing to 6.2 min.", "Together these used 4.4 vCPU-hours.", "These runs were for 4 cuts of its faces together."]}}